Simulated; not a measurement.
{"series": "Water molecules in amorphous In–Ga–Zn oxide (In:Ga:Zn = 2:1:1)", "what_changes": "the site", "about": "These values are gathered from the members' own records, and the series may have further members that aren't given here. A pair of members is compared in the methods that have both. The methods disagree on it if two put it in opposite orders, each by more than any stated margin, and it's otherwise too close to tell if one is within that margin. Signs are counted likewise. A percentage is null where the mean size is within the margin. Agreement between methods doesn't show that they're right.", "quantities": [{"quantity": "the formation energy at charge 0, as two hydroxyls, in eV", "methods_and_checks": ["Plane-wave PAW DFT in our DFT code, in periodic amorphous cells of about 72 metal atoms that a learned potential quenched and r²SCAN relaxed. r²SCAN found the structures, and the hybrids are single points there. DD-PBE0 has 1/ε∞ of exact exchange, and HISS is a double range-separated hybrid. Each site is an O that was chosen beside its cell's widest void. \"HSE06, relaxed\" is no single point, but has each structure converged again in HSE06. At each charge DFT relaxed starting structures about the site. Where a first round of those gave a form of the wanted sort, with an even number of electrons, a learned potential proposed more. The lowest form of that sort was taken, which needn't be the lowest in the cell. Where hops were searched, it then settled, step by step, into any lower minimum that it reaches with its charge kept, either over less than 0.2 eV or, if that minimum is no hop away, by a way no higher than its lowest hop. The film wasn't annealed about it. Only the neutral molecule was searched, whole or split into two hydroxyls. For those, each H in turn was also tried on every O within 6 Å of the chosen one, so they needn't be neighbours. The first starts lay within about 3.5 Å of the chosen O, and were followed wherever they relaxed to. No dispersion correction was added, which would lower a molecule's energy in the film. Its turning and rattling are treated as harmonic vibrations, which is crude in a wide void. A formation energy counts from the free molecule at rest. A site that has no such form, as one that traps nothing, has no value. At 30 sites of ten such defects in three compositions, r²SCAN's search was repeated with up to twice the starts and other random shakes. Of their 55 forms, 51 kept their energy within 0.05 eV. The other four differed by 0.3 to 0.5 eV (20 to 35% of r²SCAN's mean gap), two each way, so a search can miss a lower form. In cells four times as large, relaxed again in r²SCAN at the lower cutoff and with no new search, 55 formation energies moved by 0.13 eV, and 39 levels by 0.12 (root mean squares; both about 9% of that gap). Those of charged added O, of two holes and of two trapped electrons moved by up to 0.5. At the same structures, 16 r²SCAN levels differed in VASP by 0.04 eV, and 47 formation energies by 0.08 (root mean squares; 3 and 6% of that gap). No energy or level of this defect in an amorphous film was compared with a measurement, so those and their trends with composition are unchecked. In crystals, the enthalpies of making Zn(OH)₂, GaOOH and In(OH)₃ from their metals' oxides and water vapour were compared with measured ones, at 298 K and with r²SCAN's harmonic modes. HSE06's were 20% off (0.14 eV for each H₂O; a root mean square), within our bar of 0.2 eV, DD-PBE0's 19%, HISS's 18% and r²SCAN's 6%. HSE06's changes between metals were off by 97% of the measured changes (0.2 eV), which misses our bar of 50%, mostly as it binds GaOOH's water too weakly. The other hybrids' were about as far off, and r²SCAN's by 25%."], "members": [{"member": "cell 1, site 86", "r²SCAN": -1.01, "HSE06": -0.64, "DD-PBE0": -0.67, "HISS": -0.78, "HSE06, relaxed": -0.64}, {"member": "cell 2, site 105", "r²SCAN": -0.94, "HSE06": -0.56, "DD-PBE0": -0.59, "HISS": -0.65, "HSE06, relaxed": -0.56}, {"member": "cell 3, site 142", "r²SCAN": -1.27, "HSE06": -0.99, "DD-PBE0": -1.04, "HISS": -1.22}, {"member": "cell 4, site 163", "r²SCAN": -1.7, "HSE06": -1.42, "DD-PBE0": -1.47, "HISS": -1.71}, {"member": "cell 5, site 138", "r²SCAN": -1.35, "HSE06": -1.16, "DD-PBE0": -1.2, "HISS": -1.42, "HSE06, relaxed": -1.16}, {"member": "cell 6, site 132", "r²SCAN": -1.06, "HSE06": -0.72, "DD-PBE0": -0.76, "HISS": -0.86, "HSE06, relaxed": -0.71}, {"member": "cell 7, site 144", "r²SCAN": -1.21, "HSE06": -0.84, "DD-PBE0": -0.87, "HISS": -0.88, "HSE06, relaxed": -0.85}, {"member": "cell 8, site 95", "r²SCAN": -1.1, "HSE06": -0.88, "DD-PBE0": -0.92, "HISS": -1.12, "HSE06, relaxed": -0.88}], "agreement": {"margin": 0.05, "all methods": {"on_each_member's_sign": {"agree": 8, "disagree": 0}, "on_each_pair's_order": {"agree": 24, "disagree": 1, "too_close_to_tell": 3}}, "HSE06 against r²SCAN": {"on_each_member's_sign": {"agree": 8, "disagree": 0}, "on_each_pair's_order": {"agree": 25, "disagree": 0, "too_close_to_tell": 3}, "mean_difference": 0.304, "mean_absolute_difference_as_percent_of_the_mean_size": 25.2, "mean_absolute_difference_in_changes_between_members_as_percent_of_their_mean_size": 31.1}, "DD-PBE0 against r²SCAN": {"on_each_member's_sign": {"agree": 8, "disagree": 0}, "on_each_pair's_order": {"agree": 25, "disagree": 0, "too_close_to_tell": 3}, "mean_difference": 0.265, "mean_absolute_difference_as_percent_of_the_mean_size": 22.0, "mean_absolute_difference_in_changes_between_members_as_percent_of_their_mean_size": 33.5}, "HISS against r²SCAN": {"on_each_member's_sign": {"agree": 8, "disagree": 0}, "on_each_pair's_order": {"agree": 24, "disagree": 1, "too_close_to_tell": 3}, "mean_difference": 0.125, "mean_absolute_difference_as_percent_of_the_mean_size": 12.4, "mean_absolute_difference_in_changes_between_members_as_percent_of_their_mean_size": 67.3}, "HSE06, relaxed against r²SCAN": {"on_each_member's_sign": {"agree": 6, "disagree": 0}, "on_each_pair's_order": {"agree": 12, "disagree": 0, "too_close_to_tell": 3}, "mean_difference": 0.312, "mean_absolute_difference_as_percent_of_the_mean_size": 28.0, "mean_absolute_difference_in_changes_between_members_as_percent_of_their_mean_size": 52.4}}}, {"quantity": "the formation energy at charge 0, as a whole molecule, in eV", "methods_and_checks": ["Plane-wave PAW DFT in our DFT code, in periodic amorphous cells of about 72 metal atoms that a learned potential quenched and r²SCAN relaxed. r²SCAN found the structures, and the hybrids are single points there. DD-PBE0 has 1/ε∞ of exact exchange, and HISS is a double range-separated hybrid. Each site is an O that was chosen beside its cell's widest void. \"HSE06, relaxed\" is no single point, but has each structure converged again in HSE06. At each charge DFT relaxed starting structures about the site. Where a first round of those gave a form of the wanted sort, with an even number of electrons, a learned potential proposed more. The lowest form of that sort was taken, which needn't be the lowest in the cell. Where hops were searched, it then settled, step by step, into any lower minimum that it reaches with its charge kept, either over less than 0.2 eV or, if that minimum is no hop away, by a way no higher than its lowest hop. The film wasn't annealed about it. Only the neutral molecule was searched, whole or split into two hydroxyls. For those, each H in turn was also tried on every O within 6 Å of the chosen one, so they needn't be neighbours. The first starts lay within about 3.5 Å of the chosen O, and were followed wherever they relaxed to. No dispersion correction was added, which would lower a molecule's energy in the film. Its turning and rattling are treated as harmonic vibrations, which is crude in a wide void. A formation energy counts from the free molecule at rest. A site that has no such form, as one that traps nothing, has no value. At 30 sites of ten such defects in three compositions, r²SCAN's search was repeated with up to twice the starts and other random shakes. Of their 55 forms, 51 kept their energy within 0.05 eV. The other four differed by 0.3 to 0.5 eV (20 to 35% of r²SCAN's mean gap), two each way, so a search can miss a lower form. In cells four times as large, relaxed again in r²SCAN at the lower cutoff and with no new search, 55 formation energies moved by 0.13 eV, and 39 levels by 0.12 (root mean squares; both about 9% of that gap). Those of charged added O, of two holes and of two trapped electrons moved by up to 0.5. At the same structures, 16 r²SCAN levels differed in VASP by 0.04 eV, and 47 formation energies by 0.08 (root mean squares; 3 and 6% of that gap). No energy or level of this defect in an amorphous film was compared with a measurement, so those and their trends with composition are unchecked. In crystals, the enthalpies of making Zn(OH)₂, GaOOH and In(OH)₃ from their metals' oxides and water vapour were compared with measured ones, at 298 K and with r²SCAN's harmonic modes. HSE06's were 20% off (0.14 eV for each H₂O; a root mean square), within our bar of 0.2 eV, DD-PBE0's 19%, HISS's 18% and r²SCAN's 6%. HSE06's changes between metals were off by 97% of the measured changes (0.2 eV), which misses our bar of 50%, mostly as it binds GaOOH's water too weakly. The other hybrids' were about as far off, and r²SCAN's by 25%."], "members": [{"member": "cell 1, site 86", "r²SCAN": -0.6, "HSE06": -0.31, "DD-PBE0": -0.34, "HISS": -0.42, "HSE06, relaxed": -0.31}, {"member": "cell 2, site 105", "r²SCAN": -0.28, "HSE06": 0.09, "DD-PBE0": 0.07, "HISS": 0.01, "HSE06, relaxed": 0.1}, {"member": "cell 3, site 142", "r²SCAN": -0.61, "HSE06": -0.3, "DD-PBE0": -0.33, "HISS": -0.45, "HSE06, relaxed": -0.3}, {"member": "cell 4, site 163", "r²SCAN": -1.08, "HSE06": -0.83, "DD-PBE0": -0.86, "HISS": -1.03, "HSE06, relaxed": -0.81}, {"member": "cell 5, site 138", "r²SCAN": -0.99, "HSE06": -0.75, "DD-PBE0": -0.75, "HISS": -0.8, "HSE06, relaxed": -0.75}, {"member": "cell 6, site 132", "r²SCAN": -0.03, "HSE06": 0.36, "DD-PBE0": 0.33, "HISS": 0.26, "HSE06, relaxed": 0.37}, {"member": "cell 7, site 144", "r²SCAN": -0.67, "HSE06": -0.38, "DD-PBE0": -0.4, "HISS": -0.49, "HSE06, relaxed": -0.37}, {"member": "cell 8, site 95", "r²SCAN": -1.17, "HSE06": -0.89, "DD-PBE0": -0.91, "HISS": -0.95, "HSE06, relaxed": -0.89}], "agreement": {"margin": 0.05, "all methods": {"on_each_member's_sign": {"agree": 6, "disagree": 1, "too_close_to_tell": 1}, "on_each_pair's_order": {"agree": 25, "disagree": 1, "too_close_to_tell": 2}}, "HSE06 against r²SCAN": {"on_each_member's_sign": {"agree": 6, "disagree": 1, "too_close_to_tell": 1}, "on_each_pair's_order": {"agree": 27, "disagree": 0, "too_close_to_tell": 1}, "mean_difference": 0.302, "mean_absolute_difference_as_percent_of_the_mean_size": 44.6, "mean_absolute_difference_in_changes_between_members_as_percent_of_their_mean_size": 13.2}, "DD-PBE0 against r²SCAN": {"on_each_member's_sign": {"agree": 6, "disagree": 1, "too_close_to_tell": 1}, "on_each_pair's_order": {"agree": 26, "disagree": 0, "too_close_to_tell": 2}, "mean_difference": 0.28, "mean_absolute_difference_as_percent_of_the_mean_size": 41.3, "mean_absolute_difference_in_changes_between_members_as_percent_of_their_mean_size": 12.1}, "HISS against r²SCAN": {"on_each_member's_sign": {"agree": 6, "disagree": 0, "too_close_to_tell": 2}, "on_each_pair's_order": {"agree": 25, "disagree": 1, "too_close_to_tell": 2}, "mean_difference": 0.195, "mean_absolute_difference_as_percent_of_the_mean_size": 28.7, "mean_absolute_difference_in_changes_between_members_as_percent_of_their_mean_size": 18.6}, "HSE06, relaxed against r²SCAN": {"on_each_member's_sign": {"agree": 6, "disagree": 1, "too_close_to_tell": 1}, "on_each_pair's_order": {"agree": 27, "disagree": 0, "too_close_to_tell": 1}, "mean_difference": 0.309, "mean_absolute_difference_as_percent_of_the_mean_size": 45.5, "mean_absolute_difference_in_changes_between_members_as_percent_of_their_mean_size": 13.4}}}, {"quantity": "the energy of the lowest two hydroxyls over the lowest whole molecule's, in eV", "methods_and_checks": ["Plane-wave PAW DFT in our DFT code, in periodic amorphous cells of about 72 metal atoms that a learned potential quenched and r²SCAN relaxed. r²SCAN found the structures, and the hybrids are single points there. DD-PBE0 has 1/ε∞ of exact exchange, and HISS is a double range-separated hybrid. Each site is an O that was chosen beside its cell's widest void. \"HSE06, relaxed\" is no single point, but has each structure converged again in HSE06. At each charge DFT relaxed starting structures about the site. Where a first round of those gave a form of the wanted sort, with an even number of electrons, a learned potential proposed more. The lowest form of that sort was taken, which needn't be the lowest in the cell. Where hops were searched, it then settled, step by step, into any lower minimum that it reaches with its charge kept, either over less than 0.2 eV or, if that minimum is no hop away, by a way no higher than its lowest hop. The film wasn't annealed about it. Only the neutral molecule was searched, whole or split into two hydroxyls. For those, each H in turn was also tried on every O within 6 Å of the chosen one, so they needn't be neighbours. The first starts lay within about 3.5 Å of the chosen O, and were followed wherever they relaxed to. No dispersion correction was added, which would lower a molecule's energy in the film. Its turning and rattling are treated as harmonic vibrations, which is crude in a wide void. A formation energy counts from the free molecule at rest. A site that has no such form, as one that traps nothing, has no value. At 30 sites of ten such defects in three compositions, r²SCAN's search was repeated with up to twice the starts and other random shakes. Of their 55 forms, 51 kept their energy within 0.05 eV. The other four differed by 0.3 to 0.5 eV (20 to 35% of r²SCAN's mean gap), two each way, so a search can miss a lower form. In cells four times as large, relaxed again in r²SCAN at the lower cutoff and with no new search, 55 formation energies moved by 0.13 eV, and 39 levels by 0.12 (root mean squares; both about 9% of that gap). Those of charged added O, of two holes and of two trapped electrons moved by up to 0.5. At the same structures, 16 r²SCAN levels differed in VASP by 0.04 eV, and 47 formation energies by 0.08 (root mean squares; 3 and 6% of that gap). No energy or level of this defect in an amorphous film was compared with a measurement, so those and their trends with composition are unchecked. In crystals, the enthalpies of making Zn(OH)₂, GaOOH and In(OH)₃ from their metals' oxides and water vapour were compared with measured ones, at 298 K and with r²SCAN's harmonic modes. HSE06's were 20% off (0.14 eV for each H₂O; a root mean square), within our bar of 0.2 eV, DD-PBE0's 19%, HISS's 18% and r²SCAN's 6%. HSE06's changes between metals were off by 97% of the measured changes (0.2 eV), which misses our bar of 50%, mostly as it binds GaOOH's water too weakly. The other hybrids' were about as far off, and r²SCAN's by 25%."], "members": [{"member": "cell 1, site 86", "r²SCAN": -0.4, "HSE06": -0.33, "DD-PBE0": -0.33, "HISS": -0.36, "HSE06, relaxed": -0.33}, {"member": "cell 2, site 105", "r²SCAN": -0.66, "HSE06": -0.65, "DD-PBE0": -0.66, "HISS": -0.66, "HSE06, relaxed": -0.66}, {"member": "cell 3, site 142", "r²SCAN": -0.66, "HSE06": -0.69, "DD-PBE0": -0.7, "HISS": -0.77}, {"member": "cell 4, site 163", "r²SCAN": -0.62, "HSE06": -0.6, "DD-PBE0": -0.61, "HISS": -0.69}, {"member": "cell 5, site 138", "r²SCAN": -0.36, "HSE06": -0.41, "DD-PBE0": -0.45, "HISS": -0.63, "HSE06, relaxed": -0.41}, {"member": "cell 6, site 132", "r²SCAN": -1.03, "HSE06": -1.08, "DD-PBE0": -1.1, "HISS": -1.12, "HSE06, relaxed": -1.08}, {"member": "cell 7, site 144", "r²SCAN": -0.53, "HSE06": -0.47, "DD-PBE0": -0.46, "HISS": -0.38, "HSE06, relaxed": -0.48}, {"member": "cell 8, site 95", "r²SCAN": 0.07, "HSE06": 0.01, "DD-PBE0": -0.02, "HISS": -0.17, "HSE06, relaxed": 0.02}], "agreement": {"margin": 0.05, "all methods": {"on_each_member's_sign": {"agree": 7, "disagree": 1}, "on_each_pair's_order": {"agree": 21, "disagree": 1, "too_close_to_tell": 6}}, "HSE06 against r²SCAN": {"on_each_member's_sign": {"agree": 7, "disagree": 0, "too_close_to_tell": 1}, "on_each_pair's_order": {"agree": 24, "disagree": 0, "too_close_to_tell": 4}, "mean_difference": -0.00375, "mean_absolute_difference_as_percent_of_the_mean_size": 8.1, "mean_absolute_difference_in_changes_between_members_as_percent_of_their_mean_size": 17.0}, "DD-PBE0 against r²SCAN": {"on_each_member's_sign": {"agree": 7, "disagree": 0, "too_close_to_tell": 1}, "on_each_pair's_order": {"agree": 23, "disagree": 0, "too_close_to_tell": 5}, "mean_difference": -0.0175, "mean_absolute_difference_as_percent_of_the_mean_size": 10.2, "mean_absolute_difference_in_changes_between_members_as_percent_of_their_mean_size": 21.8}, "HISS against r²SCAN": {"on_each_member's_sign": {"agree": 7, "disagree": 1}, "on_each_pair's_order": {"agree": 21, "disagree": 1, "too_close_to_tell": 6}, "mean_difference": -0.0737, "mean_absolute_difference_as_percent_of_the_mean_size": 22.4, "mean_absolute_difference_in_changes_between_members_as_percent_of_their_mean_size": 46.6}, "HSE06, relaxed against r²SCAN": {"on_each_member's_sign": {"agree": 5, "disagree": 0, "too_close_to_tell": 1}, "on_each_pair's_order": {"agree": 14, "disagree": 0, "too_close_to_tell": 1}, "mean_difference": -0.005, "mean_absolute_difference_as_percent_of_the_mean_size": 8.9, "mean_absolute_difference_in_changes_between_members_as_percent_of_their_mean_size": 14.5}}}]}